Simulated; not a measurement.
{"formula": "Hf4CoGa3", "space_group": "Pmm2", "property": "relaxed structure and formation energy", "method": {"name": "r²SCAN", "program": "dft", "known_error": "On magnetic metals in our tests, it missed measured formation enthalpies by 0.08 eV per atom and volumes by 2% on average. Its competing phases and elements may have used any of our builds. Put on one zero, their energies agreed within 0.13 meV per atom in nine of ten, but about one magnetic run in fifty ended in another state."}, "notes": ["A learned potential took the relaxation's first steps, and DFT finished it. No distortion of lower symmetry was looked for, except any that an order of spins or orbitals brings, so the crystal may be unstable against one.", "The values with spin–orbit coupling rest on a further run, with no atom moved and the spins started along c. All the others leave it out.", "The hull is built from a list of measured and predicted phases of these elements, in the same method. Most of those were relaxed by a learned potential and then loosely by DFT, which in a few left the potential's cell as it was.", "In our tests the cohesive energies of 22 transition metals missed by 0.4 eV per atom on average, and a compound carries its elements' errors in proportion.", "The states at the Fermi level are averaged over about 0.1 eV.", "A label such as Hf1 counts that element's sites, in the structure's order.", "The formation energy is relative to hcp Hf, ferromagnetic fcc Co (lower in r²SCAN than its usual form) and α-Ga.", "Our list of phases has no other structure of this formula, so none was compared.", "r²SCAN puts the magnetic metals Cr, Fe and Co too low in energy beside many of their compounds, so one that has been made can seem unstable, most of all where that element is among its competing phases. In our tests, the formation energies of CoSb, Co₂P, Zr₂Co, HfCo₂, FeGe, FeSi and Cr₃Si lay about 0.1 to 0.2 eV per atom above measured ones, but those of Pt's alloys with Cr or Fe (CrPt₃, FePt, FePt₃ and Fe₃Pt) lay about as far below."], "caution": "Some of these results are doubtful; see the notes after them.", "values": {"formation_energy_eV_per_atom": -0.486, "energy_above_hull_meV_per_atom": 71, "cohesive_energy_eV_per_atom": 5.32, "band_gap_eV": 0.0, "states_at_fermi_level_per_eV_per_atom": 0.53, "unenhanced_sommerfeld_coefficient_mJ_per_K2_per_mol_of_atoms": 1.25, "density_g_per_cm3": 11.38, "volume_Å3_per_atom": 17.92, "magnetic_order": "antiferromagnetic", "kind_of_order_is_decided_in_this_method": true, "net_moment_μB_per_formula_unit": 0.0, "formation_energy_with_spin_orbit_eV_per_atom": -0.488, "band_gap_with_spin_orbit_eV": 0.0, "states_at_fermi_level_with_spin_orbit_per_eV_per_atom": 0.54, "dimensions_of_bonding": 3, "is_polar": true, "nearest_neighbours_Å": {"Ga–Ga": 2.49, "Co–Ga": 2.52, "Hf–Co": 2.58, "Hf–Ga": 2.75}, "neighbours": {"Hf1": "1 Co at 2.58 Å, 6 Ga (4 at 2.78 and 2 at 3.01 Å) and 8 Hf (4 at 3.37, 2 at 3.63 and 2 at 3.71 Å)", "Hf2": "7 Ga (4 at 2.76, 1 at 2.77 and 2 at 2.95 Å) and 8 Hf (4 at 3.40, 2 at 3.63 and 2 at 3.71 Å)", "Hf3": "5 Ga (4 at 2.75 and 1 at 2.81 Å), 2 Co at 2.95 Å and 8 Hf (4 at 3.40, 2 at 3.42 and 2 at 3.71 Å)", "Hf4": "4 Co at 2.72 Å, 3 Ga (1 at 2.84 and 2 at 2.85 Å) and 6 Hf (4 at 3.37 and 2 at 3.42 Å)", "Co": "2 Ga at 2.52 Å and 7 Hf (1 at 2.58, 4 at 2.72 and 2 at 2.95 Å)", "Ga1": "2 Co at 2.52 Å and 7 Hf (4 at 2.75, 1 at 2.77 and 2 at 2.85 Å)", "Ga2 and Ga3": "2 Ga at 2.49 Å (101° apart) and 7 Hf at 2.76 to 3.01 Å"}, "shortest_distances_of_other_pairs_Å": {"Co–Co": 3.71}, "lowest_mixture_of_other_formulas": [{"formula": "HfGa", "space_group": "I4_1/amd", "share_of_atoms": 0.75, "formation_energy_eV_per_atom": -0.604, "structure_is_by_analogy": true}, {"formula": "HfCo", "space_group": "Pm-3m", "share_of_atoms": 0.25, "formation_energy_eV_per_atom": -0.412, "structure_is_from": "the Materials Project"}], "energy_above_that_mixture_meV_per_atom": 71}, "structure": {"cell": {"a": 3.707, "b": 3.842, "c": 10.065}, "sites": [["Hf", "1a", 0, 0, 0], ["Hf", "1b", 0, 0.5, 0.3058], ["Hf", "1c", 0.5, 0, 0.5149], ["Hf", "1d", 0.5, 0.5, 0.7955], ["Co", "1a", 0, 0, 0.7434], ["Ga", "1b", 0, 0.5, 0.5808], ["Ga", "1c", 0.5, 0, 0.2358], ["Ga", "1d", 0.5, 0.5, 0.0777]], "relaxed_in": "r²SCAN", "before_relaxation": {"source": "a calculated one from the Alexandria database", "space_group": "Pmm2", "cell": {"a": 3.714, "b": 3.864, "c": 10.095}, "sites": [["Hf", "1a", 0, 0, 0], ["Hf", "1b", 0, 0.5, 0.3115], ["Hf", "1c", 0.5, 0, 0.5199], ["Hf", "1d", 0.5, 0.5, 0.7991], ["Co", "1a", 0, 0, 0.7469], ["Ga", "1b", 0, 0.5, 0.5857], ["Ga", "1c", 0.5, 0, 0.2399], ["Ga", "1d", 0.5, 0.5, 0.0804]]}}, "notes_on_the_results": {"notes": ["The HfGa in the mixture lies 29 meV per atom below a measured form, which is in space group Pbcm (COD 1522450).", "Only some starts reach its moments, and DFT often gives such a metal moments that the real one lacks, so this one's may not be real."]}, "run_times": {"relaxation_and_ground_state": ["The learned potential PET-OMat, first guess at the structure, which DFT may not use (8 atoms): 12 s on 4 vCPUs (AMD EPYC).", "r²SCAN single point, 13 runs (8 atoms): from 15 s (240 k-points, light settings) to 86 s (240 k-points, spin-polarised, light settings) on 4 vCPUs (AMD EPYC), summing to 6.3 min.", "r²SCAN single point, 10 runs (spin-polarised): from 26 s (16 atoms, 120 k-points, light settings) to 76 s (16 atoms, 320 k-points) on 16 vCPUs (AMD EPYC), summing to 6.7 min.", "r²SCAN relaxation, 4 runs (spin-polarised): from 38 s (8 atoms, 288 k-points, 5 steps) to 75 s (16 atoms, 128 k-points, 6 steps) on 16 vCPUs (AMD EPYC), summing to 4.1 min.", "r²SCAN single point with band energies (16 atoms, 320 k-points, bands at 155 k-points, spin-polarised): 1.9 min on 16 vCPUs (AMD EPYC).", "r²SCAN single point with density of states (16 atoms, 64 k-points, 512-point k-mesh for the density of states, spin-polarised): 54 s on 16 vCPUs (AMD EPYC).", "r²SCAN+SOC single point with density of states (16 atoms, 64 k-points, 512-point k-mesh for the density of states): 2.8 min on 16 vCPUs (AMD EPYC).", "Together these used 4.8 vCPU-hours."]}}